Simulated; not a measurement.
{"formula": "LaSbS2Br2", "space_group": "P2_1/c", "property": "point defect", "of": {"defect": "interstitial H"}, "method": {"name": "HSE06 supercell at one k-point, with the atoms held where r²SCAN+rVV10 left them after a search in PBEsol, and corrected for its size", "program": "VASP 6.6.1, with our DFT code for the band gap and the permittivities, and pydefect 0.10.1 for the correction", "known_error": "Hydrogen's levels were 0.09 eV from measured ones on average in eight semiconductors."}, "notes": ["Charges from +1 to −1 were calculated, in a supercell of 96 atoms whose images lie 12.7 Å apart. There, at one mean-value k-point, away from Γ, VASP relaxed twelve defect structures with PBEsol, and then, with r²SCAN+rVV10, the best at each charge that the defect held. A relaxation stops, often at its first step in the second functional, once it is predicted to gain under 4 meV more in the first or 8 meV in the second, and that gain is counted. One that runs out of steps may have up to 50 meV left. The size correction (after Kumagai and Oba) uses a static permittivity of 9.7 to 13.4 by axis.", "Only its likeliest places were calculated, so a lower one may have been missed. Only the nearest neighbours are listed, so longer bonds may be left out.", "The remaining notes are on the crystal's structure and ground state.", "The gap in r²SCAN+rVV10 is typically 20 to 30% too narrow, by our tests."], "caution": "Some of these results are doubtful; see the notes after them.", "structure": {"cell": {"a": 8.796, "b": 9.226, "c": 17.235, "beta": 104.43}, "sites": [["La", "4e", 0.1125, 0.1307, 0.2354], ["La", "4e", 0.3775, 0.6239, 0.256], ["Sb", "4e", 0.2277, 0.6584, 0.9462], ["Sb", "4e", 0.2328, 0.0464, 0.9569], ["S", "4e", 0.0287, 0.6498, 0.4492], ["S", "4e", 0.1613, 0.6699, 0.8017], ["S", "4e", 0.1644, 0.0703, 0.8121], ["S", "4e", 0.4262, 0.6481, 0.4483], ["Br", "4e", 0.0532, 0.617, 0.1261], ["Br", "4e", 0.3375, 0.5668, 0.6573], ["Br", "4e", 0.3419, 0.1801, 0.6647], ["Br", "4e", 0.4223, 0.1208, 0.3685]], "relaxed_in": "r²SCAN+rVV10", "starting_structure": "a measured one from the Crystallography Open Database"}, "values": {"host_band_gap_eV": 2.99, "stable_charges": [1, -1], "transition_levels": [{"charges": "+1/-1", "above_valence_band_eV": 1.79, "below_conduction_band_eV": 1.2}]}, "ground_state": {"method": "r²SCAN+rVV10", "program": "our DFT code", "energy_above_hull_meV_per_atom": 0, "magnetic_order": "none"}, "notes_on_the_results": {"notes": ["VASP then ran HSE06 on three of the defect's structures and on the perfect cell, with the atoms held. Those are the states that were stable in r²SCAN or might become so, and the hybrid hasn't tested any other charge. The valence-band top is the perfect cell's highest level, moved by r²SCAN's step from its k-point to the true top, and the gap of 3.0 eV is HSE06's by our DFT code. These values leave out spin–orbit coupling, which narrows the ground state's gap by 0.07 eV.", "As the Fermi level rises through the gap, the defect's charge goes from +1 to −1. (+1/−1) lies 1.79 eV above the valence-band top and 1.20 eV below the conduction-band bottom. It takes more than one electron at once (negative U), and there the charge 0 lies 0.33 eV higher.", "Counting from the valence-band top, the study from r²SCAN+rVV10's energies, in the same gap, has (+1/−1) at 1.74 eV.", "At a charge of +1, it has 1 S at 1.35 Å. At a charge of −1, it has 1 Sb at 1.73 Å.", "HSE06 often makes so wide a gap too narrow, by a few tenths of an eV or, in the widest, by over 2 eV, so levels may lie further from one edge or both than is given, and one just inside the true gap may be missed."]}, "run_times": {"this_property": ["Our DFT code, r²SCAN single point, 2 runs (48 atoms): 24 s (36 k-points) and 37 s (12 k-points) on 16 vCPUs.", "Our DFT code, r²SCAN single point with band energies, 2 runs (48 atoms, 12 k-points): 36 s (bands at 38 k-points) and 37 s (bands at 37 k-points) on 16 vCPUs (AMD EPYC).", "Our DFT code, HSE06 single point with band energies (48 atoms, 4 k-points, bands at 3 k-points): 15 min on 32 vCPUs (Intel Xeon).", "Our DFT code, r²SCAN single point with band energies (48 atoms, 16 k-points, bands at 4 k-points): 39 s on 16 vCPUs (Intel Xeon).", "Our DFT code, r²SCAN DFPT Γ-point phonons, permittivity and Born charges with their ground state (48 atoms, 12 k-points, further k-points of its own for the field's response): 15 min on 16 vCPUs (Intel Xeon).", "pydefect, finite-size charge corrections, 14 runs: 2 to 3 s each on 4 vCPUs (AMD EPYC), summing to 35 s.", "Its runs, timed or not, include those on the perfect crystal, and the semilocal search for the defect's structures."]}}